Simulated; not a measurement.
{"formula": "Na3MnPu3S8", "space_group": "R-3m", "property": "magnetic ground state among collinear orders", "method": {"name": "r²SCAN", "program": "dft", "known_error": "On compounds of Ce, Yb and the actinides in our tests, it told rightly whether a magnet has a net moment or is an antiferromagnet in 29 of 41, and gave moments to 30 of 43 that have no magnetic order."}, "notes": ["The moments are spins alone, and a site's is that within a sphere whose radius is about 0.4 of its atom's shortest bond.", "A label such as S1 counts that element's sites, in the structure's order.", "The values with spin–orbit coupling rest on a further run, with no atom moved and the spins started along c. All the others leave it out. A small change in an actinide's spin doesn't show that the coupling matters little.", "The polarisation is averaged over about 0.1 eV.", "A partly filled 5f shell has several states in r²SCAN, and a calculation can end in one that is up to 0.1 eV per atom above the lowest, with another gap and another ranking of the magnetic orders.", "The moments on plutonium are the spins alone, without the orbital moment, which opposes the spin and is usually as large or larger. The real moments on plutonium, and their order, may be quite different, or they may vanish. With five 5f electrons plutonium's real moment is about 1 μB at most, and with six it is zero, so a larger spin here doesn't mean a larger real moment.", "Without a U, r²SCAN can turn an insulating sulfide or selenide with moments into a metal, as r²SCAN did GaV₄S₈ in our tests, though most such metals had no gap in HSE06 either.", "r²SCAN can give a metal moments that are too large, or that the real one lacks, and can choose the wrong order."], "caution": "Some of these results are doubtful; see the notes after them.", "structure": {"cell": {"a": 7.915, "c": 19.805}, "sites": [["Na", "9d", 0.5, 0, 0.5], ["Mn", "3a", 0, 0, 0], ["Pu", "9e", 0.5, 0, 0], ["S", "6c", 0, 0, 0.2553], ["S", "18h", 0.1548, 0.8452, 0.0705]], "relaxed_in": "r²SCAN", "starting_structure": "a calculated one from the Alexandria database"}, "values": {"magnetic_order": "ferromagnetic", "kind_of_order_is_decided_in_this_method": false, "net_moment_μB_per_formula_unit": 18.0, "magnetisation_T": 0.59, "site_moments_μB": {"Mn": 3.94, "Pu": 4.52, "S1": -0.09, "S2": -0.1}, "spin_polarisation_at_fermi_level_percent": 100, "whole_band_gap_of_the_insulating_spin_eV": 3.05, "with_spin_orbit": {"sizes_of_spin_moments_μB": {"Mn": 4.0, "Pu": 4.29}, "net_spin_moment_μB_per_formula_unit": 17.55}, "without_it_on_the_same_k_points": {"sizes_of_spin_moments_μB": {"Mn": 3.94, "Pu": 4.53}, "net_spin_moment_μB_per_formula_unit": 18.0}, "list_of_orders": [{"order": "parallel spins", "energy_meV_per_magnetic_atom": 0}, {"order": "spins opposed in none of the Mn–Pu pairs at 3.96 Å and all at 6.99 Å", "energy_meV_per_magnetic_atom": 1.3}, {"order": "Mn opposed to Pu (spins opposed in all of the Mn–Pu pairs at 3.96 Å and all at 6.99 Å)", "energy_meV_per_magnetic_atom": 23}, {"order": "spins opposed in all of the Mn–Pu pairs at 3.96 Å and none at 6.99 Å", "energy_meV_per_magnetic_atom": 25}]}, "ground_state": {"method": "r²SCAN", "program": "dft", "energy_above_hull_meV_per_atom": 34}, "notes_on_the_results": {"notes": ["By their coarse meshes of k-points, the list's energies can be several meV off.", "The magnetic order is undecided, since the lowest states are too close to rank with confidence. One of them has opposed spins and no net moment, and the values are for another.", "This is the lowest state found from 14 collinear starts. The list's distances and energies, per Mn or Pu atom, are from rougher runs with fewer k-points, on the structure relaxed from parallel spins. With the full k-points, and relaxed only where that promised a gain, the best other state lies 1.5 meV per Mn or Pu atom higher. The list leaves out further states, from +33 up.", "It is a half-metal, with its gap in the minority spin. r²SCAN puts the filled 5f levels of plutonium too high and the empty ones too low, which can close a gap, and then makes its magnetic order and spin polarisation unreliable.", "Spin–orbit coupling takes the ground state's density of states at the Fermi level from 0.60 to 0.79 per eV per atom. So large a change may come from a sharp peak, and is then unreliable."]}}